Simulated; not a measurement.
{"formula": "Ti3Fe2Zn3", "space_group": "P-62m", "property": "magnetic ordering temperature, exchange couplings and magnons", "method": {"name": "r²SCAN linear response, with a classical Monte Carlo", "program": "The DFT code and UppASD 6.0.2"}, "notes": ["The spins are turned slightly, with all the electrons free to relax, and the energy is mapped on E = −Σ J e·e over pairs of unit vectors, so a positive J favours parallel spins.", "The Curie–Weiss temperature is much rougher than an ordering temperature, and can have the wrong sign where couplings compete.", "A coupling's neighbours are the number of such pairs that an atom of its first site has, on average.", "The remaining notes are on the crystal's structure and ground state.", "r²SCAN puts the magnetic metals Cr, Fe and Co too low in energy beside many of their compounds, so one that has been made can seem unstable, most of all where that element is among its competing phases.", "r²SCAN can give a metal moments that are too large, or that the real one lacks, and can choose the wrong order."], "caution": "Some of these results are doubtful; see the notes after them.", "structure": {"cell": {"a": 6.632, "c": 3.058}, "sites": [["Ti", "3f", 0.4254, 0, 0], ["Fe", "2d", "1/3", "2/3", 0.5], ["Zn", "3g", 0.7735, 0, 0.5]], "relaxed_in": "r²SCAN", "starting_structure": "a calculated one from the Alexandria database"}, "values": {"curie_temperature_K": 780, "mean_field_temperature_K": 1010, "curie_weiss_temperature_K": 1010, "model_keeps_the_order": true, "magnon_bandwidth_meV": 488, "mean_spins_by_hirshfeld_partitioning_μB": {"Fe": 1.69}, "chief_couplings": [{"pair": "Fe–Fe", "distance_Å": 3.06, "neighbours": 2, "J_meV": 32.3}, {"pair": "Fe–Fe", "distance_Å": 3.83, "neighbours": 3, "J_meV": 32.0}, {"pair": "Fe–Fe", "distance_Å": 4.9, "neighbours": 6, "J_meV": 16.4}, {"pair": "Fe–Fe", "distance_Å": 6.12, "neighbours": 2, "J_meV": 6.7}, {"pair": "Fe–Fe", "distance_Å": 6.63, "neighbours": 6, "J_meV": -3.3}, {"pair": "Fe–Fe", "distance_Å": 7.22, "neighbours": 6, "J_meV": -0.6}, {"pair": "Fe–Fe", "distance_Å": 12.23, "neighbours": 2, "J_meV": 1.7}]}, "ground_state": {"method": "r²SCAN", "program": "dft", "energy_above_hull_meV_per_atom": 125, "magnetic_order": "ferrimagnetic"}, "notes_on_the_results": {"notes": ["In this calculation it is a metal. The moment on Ti (0.87 μB) counts as induced, and not as a spin. Induced moments are by Hirshfeld's partitioning. The spins of Fe are given the atoms' own moments, by Hirshfeld's partitioning, since the DFT code's figure for the moment that turns with each is much smaller, or of the other sign. The magnons depend on that choice, and are rough.", "All of one atom's couplings add up to: Fe +261 meV. The model fades them out between 12 and 24 Å, and each sum is of the faded ones, though the chief couplings are given whole.", "In the model this order is stable against every small turn, so no spiral, canting or other order lies lower.", "The magnons are from linear spin-wave theory without anisotropy, and the stiffness D of ħω = Dq² is 7260 meV Å², the geometric mean of three principal values that run from 5900 to 11000. That is an exchange stiffness A of 12 pJ/m. The stiffness is for the crystal's own net moment, which is 0.14 times the sum of the model's spins. With the two so far apart, neither stiffness is given as a value. The higher magnons would be broadened by the electrons' spin flips.", "The response is on a k-mesh of 1,024 points, with a smearing of 0.1 eV.", "A metal's distant couplings converge slowly. In our test on 142 metals of up to 16 atoms, by the force theorem, a k-mesh 1.5 times as fine, with the couplings faded out by 36 Å, changed the mean-field temperature by a median 1%. It changed those stiffnesses and magnon speeds that we would give as values by a median 3%, and one in ten by over 14%, and it reversed the order's stability against small turns in 9 of the metals."]}, "run_times": {"this_property": ["r²SCAN single point (8 atoms, 144 k-points, spin-polarised, light settings): 7 s on 4 vCPUs (Intel Xeon).", "r²SCAN single point with exchange couplings (8 atoms, 1,024 k-points, spin-polarised): 8.8 min on 8 vCPUs (Intel Xeon).", "UppASD, classical Heisenberg Monte Carlo temperature scan with the model's ground state and spin waves (2 spins and 992 couplings per cell, supercells of some thousands of spins): 7.7 min on 2 vCPUs (Intel Xeon).", "Together these used 86 vCPU-minutes."]}}